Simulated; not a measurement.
{"material": "amorphous In₄₇Zn₂₇Sn₂₆ oxide", "family": "amorphous oxide semiconductors", "design": {"base": "In", "second": "Sn", "second_percent": 26, "third": "Zn", "third_percent": 27, "fourth": null, "fourth_percent": 0}, "nominal_atomic_percent": {"In": 18.84, "O": 59.92, "Sn": 10.42, "Zn": 10.82}, "method": "One cell of this glass, which learned potentials quenched from the melt and DFT then relaxed. One cell's values scatter about the glass's. Springs kept the hot anions from pairing. So fast a quench leaves more disorder than a real glass has, and the composition may really crystallise or unmix. VASP then calculated the cells in r²SCAN+rVV10 at one k-point, without spin. A cell counts as relaxed if no force is over 0.15 eV/Å. A learned potential proposes how the ions follow a strain or a field, and directions in which it slides are pinned. That can leave one cell's modulus a fifth too high. The moduli are Voigt's averages, an upper bound. Neighbours are counted within 1.32 times the cation's usual distance to its three nearest anions, and their means are over the cations. The mean bond length averages each kind of bond's median. The formation energy is from the elements' crystals and molecules, whose runs had their own cutoff and k-meshes, with no correction. The electrons' responses are plain r²SCAN's. ε∞ is from our DFT code, by perturbation theory on a 3×3×3 mesh, with the cells as VASP had relaxed them. The ions' part of κ is VASP's, with Born charges from a finite field at one k-point. The spectrum is VASP's, of independent electrons on a 3×3×3 mesh, with the empty bands raised by HSE06's shift. Tauc's line is fitted where α is 30,000 to 200,000 per cm, and no gap is given where it ends well below the cells' lowest transitions. The index is at 633 nm, from our DFT code's ε∞, with that spectrum's dispersion.", "check_against_measurements": {"summary": "Against measurements on dense films and bulk glasses of oxides and oxynitrides, this method's mean error, and its root-mean-square error in a change, were: density 1% low and 5% (45 cases); Young's modulus 18% low and 21% (29 cases); index 1% high and 3% (34 cases); dielectric constant κ 3% low and 37% (76 cases); Tauc gap 13% low and 23% (31 cases, and 1 with no value). Over amorphous materials of all sorts, they were 1% high and 2% for 50 bond lengths, and 1% high and 13% for 53 coordination numbers. No formation energy or thermal conductivity was compared. Those cases had ε∞ from VASP's finite field at one k-point, so the index and κ with our DFT code's ε∞ haven't been compared with measurements.", "properties": {"density": {"bar": "met", "least_change_taken_as_resolved": "12%"}, "Young's modulus": {"bar": "missed, with an error in a change of 21% (23% among films), against a bar of 11% and 64% for predicting no change", "least_change_taken_as_resolved": "26%"}, "refractive index": {"bar": "missed, with an error in a change of 4.1% among films, against a bar of 3.5% and 19% for predicting no change", "least_change_taken_as_resolved": "7%"}, "dielectric constant κ": {"bar": "missed, with an error in a change of 37% (45% among films), against a bar of 15% and 90% for predicting no change", "least_change_taken_as_resolved": "57%"}, "mean bond length": {"bar": "missed, with an error in a change of 2.7% among films, against a bar of 2% and 22% for predicting no change", "least_change_taken_as_resolved": "4%"}, "mean coordination number": {"bar": "missed, with an error in a change of 13% (15% among films), against a bar of 10% and 69% for predicting no change", "least_change_taken_as_resolved": "17%"}}}, "atoms_in_the_cell": {"In": 18, "O": 57, "Sn": 10, "Zn": 10}, "density_g_per_cm3": 6.707, "youngs_modulus_gpa": 98.595, "mean_coordination": 5.447, "mean_bond_length_angstrom": 2.097, "formation_energy_ev_per_atom": -1.731, "static_dielectric_constant": 17.871, "refractive_index": 2.216, "bulk_modulus_gpa": 110.358, "shear_modulus_gpa": 36.487, "electronic_dielectric_constant": 4.558, "hse06_gap_between_levels_at_gamma_ev": 1.97, "failures": [], "structure_from_the_learned_potential": {"cubic_cell_side_angstrom": 10.617, "positions_angstrom": {"In": [[6.233, 2.828, 4.146], [10.006, 8.728, 3.111], [5.308, 0.757, 1.152], [4.582, 1.053, 6.886], [7.903, 6.284, 3.907], [3.665, 9.658, 9.555], [10.288, 3.069, 9.982], [3.095, 5.772, 10.308], [6.681, 9.851, 3.721], [5.202, 8.3, 6.144], [9.589, 3.495, 2.74], [5.537, 7.347, 1.324], [0.889, 0.805, 7.529], [1.604, 7.954, 7.358], [0.109, 8.718, 10.066], [2.682, 4.064, 2.28], [6.355, 5.405, 6.733], [0.555, 5.889, 4.579]], "O": [[6.501, 1.58, 7.938], [8.534, 9.959, 5.104], [5.934, 1.072, 3.078], [8.502, 10.014, 2.362], [2.366, 3.809, 0.184], [7.002, 5.943, 2.047], [1.262, 6.069, 6.47], [3.625, 8.148, 0.383], [0.33, 2.251, 5.633], [6.458, 4.92, 4.707], [4.588, 2.566, 5.468], [9.506, 7.376, 4.926], [7.563, 3.202, 2.467], [0.725, 4.57, 2.978], [10.274, 4.116, 8.11], [9.438, 6.884, 2.358], [7.259, 7.244, 7.102], [9.332, 1.38, 7.577], [5.452, 2.669, 0.103], [7.245, 7.608, 10.489], [2.755, 4.64, 4.709], [6.48, 10.514, 10.205], [4.765, 3.975, 2.745], [0.992, 9.238, 1.377], [8.428, 2.055, 10.301], [4.931, 8.694, 8.21], [2.398, 2.152, 3.215], [7.822, 9.67, 7.746], [3.188, 0.681, 0.699], [4.966, 4.459, 8.065], [1.658, 9.419, 8.859], [0.051, 1.81, 1.655], [0.442, 9.634, 6.312], [10.347, 6.705, 10.255], [2.988, 9.911, 3.127], [7.661, 3.99, 7.445], [2.459, 3.261, 7.134], [2.529, 0.737, 5.969], [2.123, 6.211, 1.506], [5.714, 10.345, 5.716], [10.094, 7.765, 7.928], [3.687, 0.926, 8.683], [8.116, 2.098, 5.171], [0.462, 10.564, 3.706], [9.233, 10.074, 10.277], [5.833, 9.328, 1.857], [9.378, 4.592, 4.828], [2.65, 6.387, 8.478], [4.919, 5.567, 0.438], [9.701, 4.412, 0.808], [6.614, 7.917, 4.524], [1.321, 7.86, 3.825], [7.28, 4.619, 10.194], [3.097, 8.619, 6.044], [4.505, 6.252, 6.07], [0.982, 1.611, 9.405], [4.234, 7.158, 3.04]], "Sn": [[2.487, 2.654, 5.185], [6.393, 3.335, 8.98], [2.657, 8.057, 2.21], [9.3, 3.267, 6.488], [1.679, 0.595, 2.08], [6.199, 4.221, 1.278], [1.95, 9.69, 4.873], [3.075, 5.116, 6.946], [8.877, 8.466, 6.481], [8.021, 0.571, 9.036]], "Zn": [[7.433, 0.593, 6.292], [9.761, 0.859, 4.815], [2.827, 2.177, 9.875], [0.236, 5.884, 1.384], [6.679, 8.229, 8.792], [7.57, 9.283, 0.753], [9.083, 0.839, 1.173], [4.587, 5.593, 4.104], [8.408, 6.092, 0.407], [10.248, 5.93, 8.438]]}}, "structure_relaxed_by_dft": {"cubic_cell_side_angstrom": 10.607, "positions_angstrom": {"In": [[6.218, 2.826, 4.138], [9.996, 8.735, 3.114], [5.308, 0.752, 1.149], [4.574, 1.052, 6.867], [7.895, 6.269, 3.902], [3.662, 9.662, 9.554], [10.315, 3.091, 10.006], [3.044, 5.795, 10.31], [6.687, 9.839, 3.704], [5.197, 8.288, 6.133], [9.566, 3.489, 2.759], [5.531, 7.334, 1.318], [0.939, 0.744, 7.597], [1.605, 7.939, 7.349], [0.114, 8.695, 10.063], [2.662, 4.063, 2.281], [6.35, 5.392, 6.73], [0.562, 5.878, 4.595]], "O": [[6.497, 1.566, 7.921], [8.534, 9.928, 5.075], [5.91, 1.065, 3.084], [8.494, 10.016, 2.343], [2.318, 3.819, 0.178], [6.982, 5.927, 2.047], [1.233, 6.037, 6.507], [3.599, 8.138, 0.38], [0.336, 2.3, 5.567], [6.447, 4.905, 4.706], [4.564, 2.565, 5.455], [9.504, 7.36, 4.914], [7.544, 3.189, 2.452], [0.716, 4.556, 2.996], [10.256, 4.095, 8.112], [9.407, 6.91, 2.323], [7.247, 7.238, 7.088], [9.37, 1.354, 7.546], [5.419, 2.655, 0.089], [7.255, 7.593, 10.471], [2.744, 4.645, 4.724], [6.493, 10.513, 10.186], [4.741, 3.965, 2.74], [0.987, 9.237, 1.38], [8.429, 2.072, 10.259], [4.923, 8.707, 8.201], [2.395, 2.151, 3.211], [7.809, 9.661, 7.722], [3.189, 0.675, 0.691], [4.958, 4.425, 8.049], [1.654, 9.426, 8.842], [0.035, 1.826, 1.668], [0.437, 9.621, 6.302], [10.44, 6.671, 10.224], [2.986, 9.912, 3.126], [7.656, 3.967, 7.429], [2.45, 3.252, 7.15], [2.51, 0.734, 5.971], [2.123, 6.203, 1.548], [5.699, 10.326, 5.696], [10.076, 7.761, 7.926], [3.644, 0.924, 8.647], [8.115, 2.092, 5.157], [0.466, 10.56, 3.702], [9.241, 10.069, 10.252], [5.824, 9.315, 1.843], [9.348, 4.602, 4.82], [2.693, 6.413, 8.46], [4.883, 5.564, 0.433], [9.672, 4.423, 0.829], [6.614, 7.903, 4.511], [1.32, 7.849, 3.834], [7.256, 4.619, 10.179], [3.096, 8.599, 6.029], [4.503, 6.246, 6.071], [0.99, 1.606, 9.441], [4.238, 7.165, 3.049]], "Sn": [[2.455, 2.654, 5.19], [6.397, 3.318, 8.969], [2.655, 8.059, 2.222], [9.307, 3.259, 6.479], [1.671, 0.604, 2.073], [6.168, 4.213, 1.269], [1.949, 9.684, 4.869], [3.083, 5.101, 6.951], [8.871, 8.45, 6.47], [8.038, 0.572, 9.006]], "Zn": [[7.418, 0.586, 6.262], [9.778, 0.837, 4.863], [2.849, 2.198, 9.868], [0.235, 5.887, 1.409], [6.677, 8.235, 8.782], [7.583, 9.268, 0.741], [9.051, 0.863, 1.161], [4.583, 5.593, 4.102], [8.413, 6.073, 0.406], [10.273, 5.916, 8.401]]}}, "run_times": ["r²SCAN response to a field in our DFT code, 4 runs (95 to 97 atoms): 28 to 34 s each on one H100."]}